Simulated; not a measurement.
{"formula": "C12H12FN5O3", "space_group": "P-1", "property": "relaxed structure and formation energy", "method": {"name": "r²SCAN+rVV10", "program": "dft", "known_error": "On molecular and organic crystals with hydrogen in our tests, none with a Hubbard U, it put 14 formation energies 0.1 eV per atom below their measured enthalpies, and made volumes 5% too small, on average. Its competing phases and elements may have used any of our builds. Put on one zero, their energies agreed within 0.13 meV per atom in nine of ten, but about one magnetic run in fifty ended in another state."}, "notes": ["The hull is built from a list of measured and predicted phases of these elements, in the same method. Most of those were relaxed by a learned potential and then loosely by DFT, which in a few left the potential's cell as it was.", "The formation energy leaves out zero-point energy, which matters with so much hydrogen, and in our tests those of compounds rich in N–H bonds lay 0.06 to 0.19 eV per atom below their measured enthalpies.", "The cohesive energy is relative to free atoms, and not to free molecules.", "An organic compound can lie far above the hull and still keep, since its bonds change only over high barriers.", "The groups are judged by their atoms' distances, and leave out bonds to metals.", "A label such as C1 counts that element's sites, in the structure's order.", "The formation energy is relative to graphite, H₂ molecules, O₂ molecules, N₂ molecules and F₂ molecules.", "Our list of phases has no other structure of this formula, so none was compared.", "In a crystal of molecules, the gap in r²SCAN+rVV10 was typically 35 to 45% narrower than by G₀W₀ in our tests."], "values": {"formation_energy_eV_per_atom": -0.331, "energy_above_hull_meV_per_atom": 193, "cohesive_energy_eV_per_atom": 5.0, "band_gap_eV": 3.68, "gap_is_direct": false, "least_direct_gap_eV": 3.72, "density_g_per_cm3": 1.63, "volume_Å3_per_atom": 9.03, "magnetic_order": "none", "covalent_groups_of_non_metals_per_formula_unit": {"C7H4FO2": 1, "C5H6N5": 1, "H2O": 1}, "dimensions_of_bonding": 0, "is_polar": false, "nearest_neighbours_Å": {"H–O": 0.97, "H–N": 1.02, "C–H": 1.08, "C–O": 1.26, "C–N": 1.31, "C–F": 1.35, "C–C": 1.38}, "neighbours": {"C1, C2, C4 and C5": "1 H at 1.08 Å and 2 C at 1.38 to 1.40 Å (C–C–C 119 to 122°)", "C3 and C12": "1 H at 1.08 Å and 2 N at 1.31 to 1.36 Å (N–C–N 113 to 126°)", "C6": "1 N at 1.37 Å and 2 C at 1.40 and 1.41 Å", "C7": "3 C (1 at 1.39, 1 at 1.40 and 1 at 1.50 Å)", "C8 and C10": "2 N at 1.32 to 1.37 Å and 1 C at 1.40 to 1.41 Å", "C9": "1 F at 1.35 Å and 2 C at 1.38 and 1.39 Å", "C11": "2 O at 1.26 Å (125° apart) and 1 C at 1.50 Å", "H1, H2, H3, H5, H6 and H9": "1 C at 1.08 Å", "H4": "1 N at 1.02 Å, facing 1 N at 1.95 Å (N–H···N 159°)", "H7 and H8": "1 N at 1.04 to 1.05 Å, facing 1 O at 1.66 to 1.75 Å (N–H···O 166 to 175°)", "H10": "1 O at 0.97 Å, facing 1 N at 1.95 Å (O–H···N 150°)", "H11": "1 O at 0.98 Å, facing 1 O at 1.75 Å (O–H···O 163°)", "H12": "1 N at 1.10 Å, facing 1 O at 1.47 Å (N–H···O 174°)", "O1": "2 H at 0.97 and 0.98 Å (103° apart)", "O2 and O3": "1 C at 1.26 Å", "N1 and N4": "2 C at 1.31 to 1.37 Å (104 to 113° apart)", "N2": "2 H at 1.02 and 1.04 Å (120° apart) and 1 C at 1.32 Å", "N3 and N5": "1 H at 1.05 to 1.10 Å and 2 C at 1.35 to 1.37 Å (C–N–C 106 to 123°)", "F": "1 C at 1.35 Å"}, "lowest_mixture_of_other_formulas": [{"formula": "NH4CH2O2N", "space_group": "Ibam", "share_of_atoms": 0.375, "formation_energy_eV_per_atom": -0.731, "structure_is_from": "the Materials Project"}, {"formula": "C", "share_of_atoms": 0.322}, {"formula": "NH4F", "space_group": "P-43m", "share_of_atoms": 0.182, "formation_energy_eV_per_atom": -0.962, "structure_is_from": "our own calculations"}, {"formula": "NH4HCO3", "space_group": "Pccn", "share_of_atoms": 0.076, "formation_energy_eV_per_atom": -0.965, "structure_is_from": "the Materials Project"}, {"formula": "N2", "space_group": "P4_2/mnm", "share_of_atoms": 0.045, "formation_energy_eV_per_atom": -0.047, "structure_is_from": "the Materials Project"}], "energy_above_that_mixture_meV_per_atom": 193}, "structure": {"cell": {"a": 7.067, "b": 8.214, "c": 10.937, "alpha": 109.1, "beta": 90.36, "gamma": 96.13}, "sites": [["C", "2i", 0.0407, 0.3232, 0.2531], ["C", "2i", 0.0259, 0.8041, 0.8624], ["C", "2i", 0.077, 0.2438, 0.794], ["C", "2i", 0.0829, 0.5665, 0.6747], ["C", "2i", 0.2158, 0.8226, 0.9038], ["C", "2i", 0.2403, 0.0532, 0.6776], ["C", "2i", 0.2738, 0.5782, 0.7146], ["C", "2i", 0.3162, 0.9158, 0.5848], ["C", "2i", 0.3354, 0.7096, 0.8296], ["C", "2i", 0.3517, 0.1446, 0.7897], ["C", "2i", 0.3953, 0.4469, 0.6345], ["C", "2i", 0.4076, 0.0108, 0.2725], ["H", "2i", 0.0336, 0.6733, 0.1693], ["H", "2i", 0.0705, 0.111, 0.0791], ["H", "2i", 0.0339, 0.4651, 0.5853], ["H", "2i", 0.1114, 0.8469, 0.4404], ["H", "2i", 0.1883, 0.3399, 0.2865], ["H", "2i", 0.275, 0.9218, 0.9917], ["H", "2i", 0.2805, 0.3653, 0.9506], ["H", "2i", 0.3067, 0.7205, 0.4125], ["H", "2i", 0.2649, 0.043, 0.2619], ["H", "2i", 0.3359, 0.6546, 0.0872], ["H", "2i", 0.3488, 0.5261, 0.1609], ["H", "2i", 0.4362, 0.2184, 0.4473], ["O", "2i", 0.2872, 0.5375, 0.0837], ["O", "2i", 0.3295, 0.3597, 0.5218], ["O", "2i", 0.4507, 0.5729, 0.3164], ["N", "2i", 0.0681, 0.1173, 0.6817], ["N", "2i", 0.2331, 0.815, 0.4738], ["N", "2i", 0.2444, 0.2651, 0.863], ["N", "2i", 0.4704, 0.8819, 0.1821], ["N", "2i", 0.4948, 0.8896, 0.6176], ["F", "2i", 0.48, 0.2649, 0.1281]], "relaxed_in": "r²SCAN+rVV10", "before_relaxation": {"source": "a measured one from the Crystallography Open Database", "space_group": "P-1", "cell": {"a": 7.279, "b": 8.455, "c": 11.337, "alpha": 111.37, "beta": 90.79, "gamma": 95.49}, "sites": [["C", "2i", 0.0217, 0.3239, 0.2598], ["C", "2i", 0.0406, 0.8041, 0.8535], ["C", "2i", 0.0833, 0.2426, 0.7919], ["C", "2i", 0.0977, 0.5657, 0.6724], ["C", "2i", 0.2219, 0.8218, 0.8967], ["C", "2i", 0.2405, 0.0535, 0.6758], ["C", "2i", 0.2809, 0.5775, 0.7128], ["C", "2i", 0.3136, 0.9175, 0.5832], ["C", "2i", 0.3379, 0.7096, 0.8265], ["C", "2i", 0.3503, 0.1448, 0.7845], ["C", "2i", 0.4035, 0.4487, 0.6376], ["C", "2i", 0.4187, 0.0101, 0.2811], ["H", "2i", 0.012, 0.6899, 0.1777], ["H", "2i", 0.0401, 0.1212, 0.0991], ["H", "2i", 0.0544, 0.4795, 0.5963], ["H", "2i", 0.1182, 0.8358, 0.4556], ["H", "2i", 0.1437, 0.3348, 0.2896], ["H", "2i", 0.2648, 0.9087, 0.9725], ["H", "2i", 0.277, 0.3409, 0.9318], ["H", "2i", 0.2812, 0.7373, 0.4216], ["H", "2i", 0.2992, 0.0345, 0.27], ["H", "2i", 0.3283, 0.6622, 0.1005], ["H", "2i", 0.3379, 0.5165, 0.1405], ["H", "2i", 0.4639, 0.1956, 0.4415], ["O", "2i", 0.2846, 0.5391, 0.0843], ["O", "2i", 0.337, 0.3555, 0.5258], ["O", "2i", 0.4479, 0.567, 0.3178], ["N", "2i", 0.0718, 0.1166, 0.6809], ["N", "2i", 0.2277, 0.8187, 0.4741], ["N", "2i", 0.2457, 0.2652, 0.8578], ["N", "2i", 0.4763, 0.8807, 0.1895], ["N", "2i", 0.4864, 0.8889, 0.611], ["F", "2i", 0.4836, 0.2663, 0.1297]]}}, "measured": ["Measured at an unlisted temperature: a = 7.279 Å, b = 8.455 Å, c = 11.337 Å, α = 111.37°, β = 90.79° and γ = 95.49° (Acta Crystallographica C, 1997; COD 2006029). The relaxed volume is 7.7% smaller. In the measured cell, the relaxed fractional coordinates put every atom but H within 0.16 Å of its measured place, and every H within 0.33 Å. A measured place of H is often rough, above all where it was found with X-rays, which hardly see H and put it too near the atom that it is bonded to."], "notes_on_the_results": {"notes": ["DFT reaches this structure both by itself and after a learned potential has taken the relaxation's first steps. No distortion of lower symmetry was looked for, except any that an order of spins or orbitals brings, so the crystal may be unstable against one.", "Its volume ends 8% smaller than in the measured structure from which it began. The calculation leaves out thermal and zero-point expansion.", "The strongest bonds, judged by their lengths, form separate C₅H₆N₅, C₇H₄O₂F and H₂O groups, and the shortest contact between those is H–O at 1.47 Å. Between atoms other than H it is O–N at 2.57 Å.", "The NH₄F in the mixture lies 11 meV per atom below a measured form, which is in space group P6_3mc (COD 2107259).", "No moments survive from a start with parallel spins.", "The band gap is indirect, from the zone-boundary point k = (0, 0, 0.5) to the zone-boundary point k = (0.5, 0, 0). The least direct gap lies at the zone-boundary point k = (0.5, 0, 0). Here k is in the reciprocal axes of the conventional cell."]}, "run_times": {"relaxation_and_ground_state": ["The learned potential PET-MAD, first guess at the structure, which DFT may not use (66 atoms): 62 s on 4 vCPUs (AMD EPYC).", "r²SCAN+rVV10 single point, 2 runs (66 atoms, 18 k-points, spin-polarised): 13 to 25 s each on 16 vCPUs.", "r²SCAN+rVV10 relaxation, 5 runs (66 atoms): from 20 s (18 k-points, 2 steps) to 91 s (18 k-points, 17 steps) on 16 vCPUs (Intel Xeon), summing to 3.6 min.", "r²SCAN+rVV10 single point with band energies, 3 runs (66 atoms, 18 k-points): from 18 s (bands at 15 k-points) to 24 s (bands at 95 k-points) on 16 vCPUs, summing to 64 s.", "Together these used 88 vCPU-minutes."]}}